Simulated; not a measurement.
{"formula": "K2U2HfSe6", "space_group": "C2/m", "property": "magnetic ground state among collinear orders", "method": {"name": "r²SCAN+rVV10", "program": "dft", "known_error": "On compounds of Ce, Yb and the actinides in our tests, it told rightly whether a magnet has a net moment or is an antiferromagnet in 29 of 41, and gave moments to 30 of 43 that have no magnetic order. Its competing phases and elements may have used any of our builds. Put on one zero, their energies agreed within 0.13 meV per atom in nine of ten, but about one magnetic run in fifty ended in another state."}, "notes": ["The moments are spins alone, and a site's is that within a sphere whose radius is about 0.4 of its atom's shortest bond.", "The values with spin–orbit coupling rest on a further run, with no atom moved and the spins started along c. All the others leave it out. A small change in an actinide's spin doesn't show that the coupling matters little.", "The polarisation is averaged over about 0.1 eV.", "A partly filled 5f shell has several states in r²SCAN, and a calculation can end in one that is up to 0.1 eV per atom above the lowest, with another gap and another ranking of the magnetic orders.", "The moments on uranium are the spins alone, without the orbital moment, which opposes the spin and is usually as large or larger. The real moments on uranium, and their order, may be quite different, or they may vanish.", "r²SCAN+rVV10 can give a metal moments that are too large, or that the real one lacks, and can choose the wrong order."], "caution": "Some of these results are doubtful; see the notes after them.", "values": {"magnetic_order": "ferromagnetic", "kind_of_order_is_decided_in_this_method": false, "net_moment_μB_per_formula_unit": 6.0, "magnetisation_T": 0.21, "site_moments_μB": {"U": 2.57, "Hf": 0.13}, "spin_polarisation_at_fermi_level_percent": 100, "whole_band_gap_of_the_insulating_spin_eV": 2.39, "with_spin_orbit": {"sizes_of_spin_moments_μB": {"U": 2.43, "Hf": 0.15}, "net_spin_moment_μB_per_formula_unit": 5.78}, "without_it_on_the_same_k_points": {"sizes_of_spin_moments_μB": {"U": 2.57, "Hf": 0.13}, "net_spin_moment_μB_per_formula_unit": 6.0}, "list_of_orders_from_another_structure_or_filling": [{"order": "spins opposed in none of the U–U pairs at 4.07 Å, half at 4.12 Å and half at 8.04 Å", "energy_meV_per_magnetic_atom": -22}, {"order": "spins opposed in all of the U–U pairs at 4.07 Å, half at 4.12 Å and half at 8.04 Å", "energy_meV_per_magnetic_atom": -9.8}, {"order": "parallel spins", "energy_meV_per_magnetic_atom": 0}, {"order": "spins opposed in none of the U–U pairs at 4.07 Å, none at 4.12 Å and all at 8.04 Å", "energy_meV_per_magnetic_atom": 0.7}]}, "structure": {"cell": {"a": 7.168, "b": 12.247, "c": 8.071, "beta": 107.66}, "sites": [["K", "4g", 0, 0.1724, 0], ["U", "4h", 0, 0.334, 0.5], ["Hf", "2c", 0, 0, 0.5], ["Se", "4i", 0.2374, 0, 0.2956], ["Se", "8j", 0.2266, 0.1549, 0.7053]], "relaxed_in": "r²SCAN+rVV10", "starting_structure": "a calculated one from the Alexandria database"}, "ground_state": {"method": "r²SCAN+rVV10", "program": "dft", "energy_above_hull_meV_per_atom": 20}, "notes_on_the_results": {"notes": ["By their coarse meshes of k-points, the list's energies can be several meV off.", "The magnetic order is undecided, since an order that lay near or below parallel spins in rougher runs has no final run on this structure. The values are for the lowest that has one.", "This is the lowest state found from 11 collinear starts. The list's distances and energies, per U, are from rougher runs with fewer k-points, on the structure to which parallel spins first relaxed. With the two compared states relaxed and with the full k-points, the best other state lies 15.7 meV per U higher. The list leaves out further states, from +13.0 up.", "Parallel spins gain 39 meV per U by a distortion that changes the crystal's symmetry, to which an opposed order led. Much of that gain may come from another filling of the f orbitals, and not from the atoms' moves.", "Another order, which lay 9.8 meV per U below parallel spins in the rougher runs, has no final run on this state's structure. So their lead may be smaller.", "The list is from before parallel spins gained 39 meV per U, so its differences hold much of that gain, and aren't couplings of the spins.", "It is a half-metal, with its gap in the minority spin. r²SCAN puts the filled 5f levels of uranium too high and the empty ones too low, which can close a gap, and then makes its magnetic order and spin polarisation unreliable.", "The ground state's bands, in r²SCAN+rVV10, touch or overlap only slightly, and that functional can close a real gap.", "Spin–orbit coupling takes the ground state's density of states at the Fermi level from 0.05 to 0.07 per eV per atom."]}}